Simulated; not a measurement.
{"series": "CCCHCHCC* → CHCHCC* + C2*, on the clean faces of conductors", "what_changes": "the face", "about": "These values are gathered from the members' own records, and the series may have further members that aren't given here. A pair of members is compared in the methods that have both. The methods disagree on it if two put it in opposite orders, each by more than any stated margin, and it's otherwise too close to tell if one is within that margin. Signs are counted likewise. A percentage is null where the mean size is within the margin. Agreement between methods doesn't show that they're right.", "quantities": [{"quantity": "the reaction's energy, in eV", "methods_and_checks": ["Plane-wave PAW DFT. rev-vdW-DF2 made the structures and vibrations, from starts that learned potentials proposed, and r²SCAN+rVV10, optB88-vdW and RPBE are single points on those structures. optB88-vdW is close kin to rev-vdW-DF2, so their agreement shows little, and RPBE has no dispersion, so it binds large fragments too weakly. A star marks what is adsorbed. Each fragment is alone in its cell on a clean face, where a film that grows is crowded and rough. Energies are electronic, with no zero-point energy unless they say so. Against 9 binding energies of H, O and small molecules on Ru, Rh and Ir, derived from measurements, the mean absolute error was 0.33 eV (29% of the mean size) in rev-vdW-DF2, 0.49 (43%) in r²SCAN+rVV10, 0.33 (29%) in optB88-vdW and 0.29 (25%) in RPBE. In rev-vdW-DF2, all of them were too strong. RPBE's error is mostly that of NH₃ and two alkanes, which it binds too weakly or not at all. In rev-vdW-DF2, 7 differences between them of over 0.2 eV (0.61 on average) were 25% off, and 100% had the right sign. So rev-vdW-DF2 missed our pass mark (0.2 eV and 25%, with differences under 50% off and 85% right in sign). Trends between faces are barely tested. No measured case had a halogen, a precursor or a large ligand, or was on Mo or a compound."], "members": [{"member": "C54-TiSi₂(131)", "rev-vdW-DF2": 0.14, "r²SCAN+rVV10": 0.08, "optB88-vdW": 0.1, "RPBE": 0.11}, {"member": "Mo(111)", "rev-vdW-DF2": -0.01, "r²SCAN+rVV10": -0.14, "optB88-vdW": 0.0, "RPBE": -0.04}, {"member": "Mo(321)", "rev-vdW-DF2": -0.43, "r²SCAN+rVV10": -0.54, "optB88-vdW": -0.38, "RPBE": -0.28}, {"member": "Ti₅Si₃(0001)", "note": "CCCHCHCC* has no spin in r²SCAN+rVV10, which would make the slab a stronger magnet. Its energy includes rev-vdW-DF2's change with spin less the clean slab's, of 0.00 eV. CCCHCHCC* had the program's warning on its electronic state: unconfirmed state. C2* has no spin in r²SCAN+rVV10, which would make the slab a stronger magnet. Its energy includes rev-vdW-DF2's change with spin less the clean slab's, of -0.02 eV. C2* had the program's warning on its electronic state: unconfirmed state. C2* has an atom of C sunk below the slab's outer ones, and lies 0.93 eV in rev-vdW-DF2 under its lowest pose without that. Sites under a face weren't sought, so another face's or fragment's may have been missed. CHCHCC* has no spin in r²SCAN+rVV10, which would make the slab a stronger magnet. Its energy includes rev-vdW-DF2's change with spin less the clean slab's, of -0.02 eV. CHCHCC* had the program's warning on its electronic state: unconfirmed state.", "rev-vdW-DF2": -2.0, "r²SCAN+rVV10": -2.09, "optB88-vdW": -1.99, "RPBE": -1.63}], "agreement": {"margin": 0.05, "all methods but RPBE": {"on_each_member's_sign": {"agree": 3, "disagree": 0, "too_close_to_tell": 1}, "on_each_pair's_order": {"agree": 6, "disagree": 0}}, "all methods": {"on_each_member's_sign": {"agree": 3, "disagree": 0, "too_close_to_tell": 1}, "on_each_pair's_order": {"agree": 6, "disagree": 0}}, "r²SCAN+rVV10 against rev-vdW-DF2": {"on_each_member's_sign": {"agree": 3, "disagree": 0, "too_close_to_tell": 1}, "on_each_pair's_order": {"agree": 6, "disagree": 0}, "mean_difference": -0.0975, "mean_absolute_difference_as_percent_of_the_mean_size": 15.1, "mean_absolute_difference_in_changes_between_members_as_percent_of_their_mean_size": 3.4}, "optB88-vdW against rev-vdW-DF2": {"on_each_member's_sign": {"agree": 3, "disagree": 0, "too_close_to_tell": 1}, "on_each_pair's_order": {"agree": 6, "disagree": 0}, "mean_difference": 0.0075, "mean_absolute_difference_as_percent_of_the_mean_size": 4.3, "mean_absolute_difference_in_changes_between_members_as_percent_of_their_mean_size": 3.9}, "RPBE against rev-vdW-DF2": {"on_each_member's_sign": {"agree": 3, "disagree": 0, "too_close_to_tell": 1}, "on_each_pair's_order": {"agree": 6, "disagree": 0}, "mean_difference": 0.115, "mean_absolute_difference_as_percent_of_the_mean_size": 22.5, "mean_absolute_difference_in_changes_between_members_as_percent_of_their_mean_size": 20.2}}}, {"quantity": "the barrier, as the rise from the reactants to the highest of them, the top and the products, in eV", "methods_and_checks": ["Plane-wave PAW DFT. rev-vdW-DF2 made the structures and vibrations, from starts that learned potentials proposed, and r²SCAN+rVV10, optB88-vdW and RPBE are single points on those structures. optB88-vdW is close kin to rev-vdW-DF2, so their agreement shows little, and RPBE has no dispersion, so it binds large fragments too weakly. A star marks what is adsorbed. Each fragment is alone in its cell on a clean face, where a film that grows is crowded and rough. Energies are electronic, with no zero-point energy unless they say so. Against 15 barriers of small molecules on Ru, Rh, Ir and NiAl, derived from measurements (three are those of functionals that match molecular beams, one of them RPBE), the mean absolute error was 0.41 eV (46% of the mean size) in rev-vdW-DF2, 0.50 (55%) in r²SCAN+rVV10, 0.35 (39%) in optB88-vdW and 0.16 (18%) in RPBE. On average rev-vdW-DF2 put the 7 from the gas 0.56 eV (77%) too low, the 5 splittings on the surface 0.29 eV (31%) too low and the 3 recombinations 0.28 eV (22%) too high. In rev-vdW-DF2, 29 differences between them of over 0.2 eV (0.87 on average) were 58% off, and 86% had the right sign. So rev-vdW-DF2 missed our pass mark (0.2 eV and 25%, with differences under 50% off and 85% right in sign). RPBE met it. Trends between faces are barely tested. No measured case had a halogen, a precursor or a large ligand, or was on Mo or a silicide."], "members": [{"member": "C54-TiSi₂(131)", "note": "The saddle's mode hardly changes the reacting C–C distance, so it's mainly another motion, such as a turn, a slide or an approach to the slab. On a rigid slab the saddle has no imaginary mode, so its lowest one is left out of the rates. ", "rev-vdW-DF2": 1.74, "r²SCAN+rVV10": 1.78, "optB88-vdW": 1.69, "RPBE": 1.74}, {"member": "Mo(111)", "rev-vdW-DF2": 1.27, "r²SCAN+rVV10": 1.25, "optB88-vdW": 1.31, "RPBE": 1.34}, {"member": "Mo(321)", "rev-vdW-DF2": 0.88, "r²SCAN+rVV10": 0.93, "optB88-vdW": 0.95, "RPBE": 1.11}, {"member": "Ti₅Si₃(0001)", "note": "CCCHCHCC* has no spin in r²SCAN+rVV10, which would make the slab a stronger magnet. Its energy includes rev-vdW-DF2's change with spin less the clean slab's, of 0.00 eV. CCCHCHCC* had the program's warning on its electronic state: unconfirmed state. C2* has no spin in r²SCAN+rVV10, which would make the slab a stronger magnet. Its energy includes rev-vdW-DF2's change with spin less the clean slab's, of -0.02 eV. C2* had the program's warning on its electronic state: unconfirmed state. C2* has an atom of C sunk below the slab's outer ones, and lies 0.93 eV in rev-vdW-DF2 under its lowest pose without that. Sites under a face weren't sought, so another face's or fragment's may have been missed. CHCHCC* has no spin in r²SCAN+rVV10, which would make the slab a stronger magnet. Its energy includes rev-vdW-DF2's change with spin less the clean slab's, of -0.02 eV. CHCHCC* had the program's warning on its electronic state: unconfirmed state. The top has no spin in r²SCAN+rVV10, which would make the slab a stronger magnet. Its energy includes rev-vdW-DF2's change with spin less the clean slab's, of -0.01 eV. The top had the program's warning on its electronic state: unconfirmed state.", "rev-vdW-DF2": 1.09, "r²SCAN+rVV10": 1.16, "optB88-vdW": 1.12, "RPBE": 1.21}], "agreement": {"margin": 0.05, "all methods but RPBE": {"on_each_member's_sign": {"agree": 4, "disagree": 0}, "on_each_pair's_order": {"agree": 6, "disagree": 0}}, "all methods": {"on_each_member's_sign": {"agree": 4, "disagree": 0}, "on_each_pair's_order": {"agree": 6, "disagree": 0}}, "r²SCAN+rVV10 against rev-vdW-DF2": {"on_each_member's_sign": {"agree": 4, "disagree": 0}, "on_each_pair's_order": {"agree": 6, "disagree": 0}, "mean_difference": 0.035, "mean_absolute_difference_as_percent_of_the_mean_size": 3.6, "mean_absolute_difference_in_changes_between_members_as_percent_of_their_mean_size": 10.1}, "optB88-vdW against rev-vdW-DF2": {"on_each_member's_sign": {"agree": 4, "disagree": 0}, "on_each_pair's_order": {"agree": 6, "disagree": 0}, "mean_difference": 0.0225, "mean_absolute_difference_as_percent_of_the_mean_size": 3.8, "mean_absolute_difference_in_changes_between_members_as_percent_of_their_mean_size": 13.4}, "RPBE against rev-vdW-DF2": {"on_each_member's_sign": {"agree": 4, "disagree": 0}, "on_each_pair's_order": {"agree": 6, "disagree": 0}, "mean_difference": 0.105, "mean_absolute_difference_as_percent_of_the_mean_size": 8.4, "mean_absolute_difference_in_changes_between_members_as_percent_of_their_mean_size": 26.8}}}]}